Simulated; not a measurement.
{"formula": "C15H13N3O5", "space_group": "P-1", "property": "effective masses", "method": {"name": "r²SCAN+rVV10 without spin–orbit coupling or phonons, as the bare bands' conductivity masses, averaged over each edge's carriers at 300 K", "program": "The DFT code and BoltzTraP2 26.3.1"}, "notes": ["A carrier's mass is the harmonic mean over directions.", "The distance to the next band is the least at one k-point, among the states within 0.1 eV of the edge.", "A density-of-states mass gives the effective density of states at 300 K, and can lie under the conductivity mass where a band isn't parabolic.", "Values are capped at 50 mₑ. A heavier mass is only rough, and the interpolation's noise can make it far too light.", "Coordinates of k are in the reciprocal axes of the conventional cell."], "caution": "The crystal's structure or ground state is in some doubt; see the notes after the results.", "structure": {"cell": {"a": 7.47, "b": 8.79, "c": 10.76, "alpha": 86.59, "beta": 72.57, "gamma": 75.25}, "sites": [["C", "2i", 0.0307, 0.0391, 0.2462], ["C", "2i", 0.1035, 0.7859, 0.9099], ["C", "2i", 0.1062, 0.9203, 0.8305], ["C", "2i", 0.1669, 0.7418, 0.4532], ["C", "2i", 0.2336, 0.5927, 0.0612], ["C", "2i", 0.2372, 0.7376, 0.9817], ["C", "2i", 0.2464, 0.0033, 0.8235], ["C", "2i", 0.2986, 0.7039, 0.534], ["C", "2i", 0.3013, 0.5823, 0.6266], ["C", "2i", 0.3726, 0.8233, 0.9713], ["C", "2i", 0.3787, 0.9553, 0.8928], ["C", "2i", 0.4371, 0.5515, 0.696], ["C", "2i", 0.4381, 0.7885, 0.5154], ["C", "2i", 0.4293, 0.2395, 0.413], ["C", "2i", 0.4303, 0.3597, 0.3213], ["H", "2i", 0.0453, 0.17, 0.6866], ["H", "2i", 0.0799, 0.6618, 0.4478], ["H", "2i", 0.0952, 0.2556, 0.1438], ["H", "2i", 0.0972, 0.6065, 0.1392], ["H", "2i", 0.2561, 0.1041, 0.7614], ["H", "2i", 0.2427, 0.4922, 0.0022], ["H", "2i", 0.2407, 0.1497, 0.37], ["H", "2i", 0.3534, 0.5649, 0.1035], ["H", "2i", 0.3269, 0.3821, 0.2662], ["H", "2i", 0.4328, 0.4572, 0.7654], ["H", "2i", 0.4424, 0.8807, 0.4444], ["H", "2i", 0.48, 0.7831, 0.0232], ["H", "2i", 0.491, 0.0162, 0.8824], ["O", "2i", 0.0114, 0.5341, 0.6286], ["O", "2i", 0.0205, 0.303, 0.0823], ["O", "2i", 0.1376, 0.127, 0.2501], ["O", "2i", 0.2049, 0.3589, 0.7093], ["O", "2i", 0.3034, 0.1497, 0.4389], ["N", "2i", 0.0402, 0.9034, 0.3146], ["N", "2i", 0.1651, 0.4869, 0.656], ["N", "2i", 0.1607, 0.8706, 0.3896]], "relaxed_in": "r²SCAN+rVV10", "starting_structure": "a measured one from the Crystallography Open Database"}, "values": {"electron_mass_mₑ": 15, "electron_masses_by_direction_mₑ": {"at 4° from a": 7.3, "at 16° from [01−1]": 22, "at 24° from the normal to the ac plane": "over 50"}, "electron_density_of_states_mass_mₑ": 10, "effective_density_of_conduction_states_at_300_K_per_cm3": 8.4e+20, "conduction_bottom_at": "zone-boundary point k = (0, 0, 0.5)", "distance_to_the_next_conduction_band_eV": 0.01, "hole_mass_mₑ": 14, "hole_masses_by_direction_mₑ": {"at 14° from b": 8.8, "at 25° from [101]": 13, "at 19° from [10−1]": 36}, "hole_density_of_states_mass_mₑ": 9.6, "effective_density_of_valence_states_at_300_K_per_cm3": 7.5e+20, "valence_top_at": "zone-boundary point k = (0, 0.5, −0.5)", "distance_to_the_next_valence_band_eV": 0.0}, "ground_state": {"method": "r²SCAN+rVV10", "program": "dft", "energy_above_hull_meV_per_atom": 324, "magnetic_order": "none"}, "notes_on_the_results": {"notes": ["Electrons, whose edge lies at the zone-boundary point k = (0, 0, 0.5): 7.30 mₑ at 4° from a, 21.7 at 16° from [01−1] and 73 at 24° from the normal to the ac plane, with a harmonic mean of 15.2. Their density-of-states mass, with all bands and valleys, is 10.4 mₑ. At the edge's own wavevector, the next band lies 0.27 eV higher. Among the states within 0.1 eV of the edge, that vertical distance falls to about 0.01 eV.", "The remaining notes are on the crystal's structure and ground state.", "Its volume ends 7% smaller than in the measured structure from which it began. The calculation leaves out thermal and zero-point expansion.", "In our tests on crystals of molecules, so narrow a gap in r²SCAN+rVV10 was typically 25 to 40% narrower than HSE06's, which may itself be too narrow."], "on_the_method": {"known_error": "We have no test on crystals of molecules or on bands as narrow as its electrons' and holes', whose masses depend strongly on the functional, and whose real carriers often hop as small polarons."}}, "run_times": {"this_property": ["r²SCAN+rVV10 single point with band energies, 6 runs (72 atoms, 18 k-points): from 6 s (bands at 1 k-point) to 2.1 min (bands at 320 k-points) on 16 vCPUs, summing to 5.0 min.", "BoltzTraP2, band interpolation and Boltzmann transport (72 atoms, 6 bands, 334 irreducible k-points): 4 s on 4 vCPUs (AMD EPYC).", "Together these used 80 vCPU-minutes."]}}